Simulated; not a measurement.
{"series": "A molecule breaks one of a surface atom's bonds (the etchant: HF; the proton's relay: NH₃; the surface: α-cristobalite SiO₂(101) with 4.9 single silanols per nm²; the site: 1; the atom's end groups: F; the atom's bonds to the solid: 3; the kind of bond: one to the solid)", "what_changes": "the atom's replaced neighbours, and where an atom has unlike bonds the one that breaks", "about": "These values are gathered from the members' own records, and the series may have further members that aren't given here. A pair of members is compared in the methods that have both. The methods disagree on it if two put it in opposite orders, each by more than any stated margin, and it's otherwise too close to tell if one is within that margin. Signs are counted likewise. A percentage is null where the mean size is within the margin. Agreement between methods doesn't show that they're right.", "quantities": [{"quantity": "the barrier from the lowest earlier minimum on the surface to the saddle, in eV", "methods_and_checks": ["Plane-wave PAW DFT on slabs in the DFT code, with no zero-point terms. A learned potential proposed the structures, r²SCAN+rVV10 converged them, and any other method is a single point on those. Where 17 saddles from the same search were set against experiments, mostly for small molecules on silicon and metals, r²SCAN+rVV10's energy from the gas was off by 0.38 eV on average (70% of their mean size), and too low in 16. Against seven measured activation energies of eliminations from silanes, halodisilanes and germanes in the gas, r²SCAN+rVV10 with zero-point terms was off by 0.18 eV on average (8%), and missed our mark on the changes between like reactions (0.28 eV off, or about 100% of their mean size). On those molecules ωB97M-V (7%) and CCSD(T) (5%) met our marks. The highest step of one atom's removal didn't predict the measured activation energies of eight whole etches of Si and SiO₂, and missed our mark. Three of those, all by halogens or their atoms, had a stage for which no path to a stable product was found, and the other five were off by 0.8 eV on average (about 80%). RPBE has no dispersion term, so can put a state that dispersion binds, as it does a large adsorbed molecule, far too high. The methods' agreement is therefore also counted without it. A value “on a cluster” is a hybrid's on the slab, corrected to the named method on a cluster that is cut from it, and so isn't independent of that hybrid's."], "members": [{"member": "1 CH₂, bond to *CH₂ (a back bond)", "note": "Its own record lists a doubt. It counts from an adsorbed form off the path, in which one gas lies 5.8 Å from the nearest of the surface's reacting atoms, and 0.51 eV of it in r²SCAN+rVV10 is only the rise from there to the path's start. In its adsorbed complex a proton is shared or has passed to a base.", "r²SCAN+rVV10": 2.41, "CCSD(T) on a cluster": 2.43, "HSE06-D3(BJ)": 2.57, "rev-vdW-DF2": 2.54, "RPBE": 2.64, "ωB97M-V": 2.42}, {"member": "1 NH, bond to *NH (a back bond)", "note": "Its own record lists a doubt. Its path starts with one bond already parted, for which no saddle was located. The bond may stay as a dative one, so this is an addition across it. In its adsorbed state a proton is shared or has passed to a base.", "r²SCAN+rVV10": 0.53, "CCSD(T) on a cluster": 0.56, "HSE06-D3(BJ)": 0.63, "rev-vdW-DF2": 0.65, "RPBE": 0.94, "ωB97M-V": 0.55}, {"member": "1 S, bond to *O (a back bond)", "note": "Only a later part of the step has a saddle. In its adsorbed complex a proton is shared or has passed to a base."}, {"member": "2 CH₂, bond to *CH₂ (a back bond)", "note": "Only a later part of the step has a saddle. In its adsorbed complex a proton is shared or has passed to a base."}, {"member": "2 NH, bond to *NH (a back bond)", "note": "Its own record lists a doubt. Its path starts with one bond already parted, for which no saddle was located. The bond may stay as a dative one, so this is an addition across it. In its adsorbed complex a proton is shared or has passed to a base.", "r²SCAN+rVV10": 0.98, "CCSD(T) on a cluster": 0.87, "HSE06-D3(BJ)": 0.98, "rev-vdW-DF2": 1.0, "RPBE": 0.86, "ωB97M-V": 0.89}, {"member": "3 NH, bond to *NH (a back bond)", "note": "Only a part of the step has a saddle. In its adsorbed complex a proton is shared or has passed to a base."}, {"member": "none, bond to *O (a back bond)", "note": "In its adsorbed complex a proton is shared or has passed to a base.", "r²SCAN+rVV10": 1.12, "CCSD(T) on a cluster": 1.1, "HSE06-D3(BJ)": 1.24, "rev-vdW-DF2": 1.26, "RPBE": 1.43, "ωB97M-V": 1.07}], "agreement": {"margin": 0.03, "all methods but CCSD(T) on a cluster and RPBE": {"on_each_member's_sign": {"agree": 4, "disagree": 0}, "on_each_pair's_order": {"agree": 6, "disagree": 0}}, "all methods": {"on_each_member's_sign": {"agree": 4, "disagree": 0}, "on_each_pair's_order": {"agree": 5, "disagree": 1}}, "HSE06-D3(BJ) against r²SCAN+rVV10": {"on_each_member's_sign": {"agree": 4, "disagree": 0}, "on_each_pair's_order": {"agree": 6, "disagree": 0}, "mean_difference": 0.095, "mean_absolute_difference_as_percent_of_the_mean_size": 7.5, "mean_absolute_difference_in_changes_between_members_as_percent_of_their_mean_size": 8.7}, "rev-vdW-DF2 against r²SCAN+rVV10": {"on_each_member's_sign": {"agree": 4, "disagree": 0}, "on_each_pair's_order": {"agree": 6, "disagree": 0}, "mean_difference": 0.102, "mean_absolute_difference_as_percent_of_the_mean_size": 8.1, "mean_absolute_difference_in_changes_between_members_as_percent_of_their_mean_size": 6.4}, "ωB97M-V against r²SCAN+rVV10": {"on_each_member's_sign": {"agree": 4, "disagree": 0}, "on_each_pair's_order": {"agree": 6, "disagree": 0}, "mean_difference": -0.0275, "mean_absolute_difference_as_percent_of_the_mean_size": 3.4, "mean_absolute_difference_in_changes_between_members_as_percent_of_their_mean_size": 6.7}, "CCSD(T) on a cluster against r²SCAN+rVV10": {"on_each_member's_sign": {"agree": 4, "disagree": 0}, "on_each_pair's_order": {"agree": 6, "disagree": 0}, "mean_difference": -0.02, "mean_absolute_difference_as_percent_of_the_mean_size": 3.6, "mean_absolute_difference_in_changes_between_members_as_percent_of_their_mean_size": 8.0}, "RPBE against r²SCAN+rVV10": {"on_each_member's_sign": {"agree": 4, "disagree": 0}, "on_each_pair's_order": {"agree": 5, "disagree": 1}, "mean_difference": 0.207, "mean_absolute_difference_as_percent_of_the_mean_size": 21.2, "mean_absolute_difference_in_changes_between_members_as_percent_of_their_mean_size": 28.9}}}, {"quantity": "the largest rise on the whole way from the reactants to the products, any desorption included, in eV", "methods_and_checks": ["Plane-wave PAW DFT on slabs in the DFT code, with no zero-point terms. A learned potential proposed the structures, r²SCAN+rVV10 converged them, and any other method is a single point on those. Where 17 saddles from the same search were set against experiments, mostly for small molecules on silicon and metals, r²SCAN+rVV10's energy from the gas was off by 0.38 eV on average (70% of their mean size), and too low in 16. Against seven measured activation energies of eliminations from silanes, halodisilanes and germanes in the gas, r²SCAN+rVV10 with zero-point terms was off by 0.18 eV on average (8%), and missed our mark on the changes between like reactions (0.28 eV off, or about 100% of their mean size). On those molecules ωB97M-V (7%) and CCSD(T) (5%) met our marks. The highest step of one atom's removal didn't predict the measured activation energies of eight whole etches of Si and SiO₂, and missed our mark. Three of those, all by halogens or their atoms, had a stage for which no path to a stable product was found, and the other five were off by 0.8 eV on average (about 80%). RPBE has no dispersion term, so can put a state that dispersion binds, as it does a large adsorbed molecule, far too high. The methods' agreement is therefore also counted without it. A value “on a cluster” is a hybrid's on the slab, corrected to the named method on a cluster that is cut from it, and so isn't independent of that hybrid's."], "members": [{"member": "1 CH₂, bond to *CH₂ (a back bond)", "note": "Its own record lists a doubt. It counts from an adsorbed form off the path, in which one gas lies 5.8 Å from the nearest of the surface's reacting atoms, and 0.51 eV of it in r²SCAN+rVV10 is only the rise from there to the path's start. In its adsorbed complex a proton is shared or has passed to a base.", "r²SCAN+rVV10": 2.41, "CCSD(T) on a cluster": 2.43, "HSE06-D3(BJ)": 2.57, "rev-vdW-DF2": 2.54, "RPBE": 2.64, "ωB97M-V": 2.42}, {"member": "1 NH, bond to *NH (a back bond)", "note": "Its own record lists a doubt. Its path starts with one bond already parted, for which no saddle was located. The bond may stay as a dative one, so this is an addition across it. In its adsorbed state a proton is shared or has passed to a base. It includes the relay's own desorption.", "r²SCAN+rVV10": 1.0, "CCSD(T) on a cluster": 0.83, "HSE06-D3(BJ)": 1.04, "rev-vdW-DF2": 1.1, "RPBE": 0.94, "ωB97M-V": 0.87}, {"member": "1 S, bond to *O (a back bond)", "note": "Only a later part of the step has a saddle. In its adsorbed complex a proton is shared or has passed to a base."}, {"member": "2 CH₂, bond to *CH₂ (a back bond)", "note": "Only a later part of the step has a saddle. In its adsorbed complex a proton is shared or has passed to a base."}, {"member": "2 NH, bond to *NH (a back bond)", "note": "Its own record lists a doubt. Its path starts with one bond already parted, for which no saddle was located. The bond may stay as a dative one, so this is an addition across it. In its adsorbed complex a proton is shared or has passed to a base. It includes the relay's own desorption.", "r²SCAN+rVV10": 1.28, "CCSD(T) on a cluster": 1.04, "HSE06-D3(BJ)": 1.33, "rev-vdW-DF2": 1.4, "RPBE": 1.04, "ωB97M-V": 1.11}, {"member": "3 NH, bond to *NH (a back bond)", "note": "Its own record lists a doubt. Its path starts with one bond already parted, for which no saddle was located. In its adsorbed complex a proton is shared or has passed to a base. It includes the relay's own desorption.", "r²SCAN+rVV10": 1.0, "CCSD(T) on a cluster": 0.89, "HSE06-D3(BJ)": 1.07, "rev-vdW-DF2": 1.16, "RPBE": 1.08, "ωB97M-V": 0.87}, {"member": "none, bond to *O (a back bond)", "note": "In its adsorbed complex a proton is shared or has passed to a base. It includes the relay's own desorption. In r²SCAN+rVV10 its surface after the step lies 0.52 eV above the lowest product found, so a better way to the gas may need up to that much less.", "r²SCAN+rVV10": 1.73, "CCSD(T) on a cluster": 1.53, "HSE06-D3(BJ)": 1.78, "rev-vdW-DF2": 1.82, "RPBE": 1.43, "ωB97M-V": 1.56}], "agreement": {"margin": 0.03, "all methods but CCSD(T) on a cluster and RPBE": {"on_each_member's_sign": {"agree": 5, "disagree": 0}, "on_each_pair's_order": {"agree": 9, "disagree": 0, "too_close_to_tell": 1}}, "all methods": {"on_each_member's_sign": {"agree": 5, "disagree": 0}, "on_each_pair's_order": {"agree": 8, "disagree": 1, "too_close_to_tell": 1}}, "HSE06-D3(BJ) against r²SCAN+rVV10": {"on_each_member's_sign": {"agree": 5, "disagree": 0}, "on_each_pair's_order": {"agree": 9, "disagree": 0, "too_close_to_tell": 1}, "mean_difference": 0.074, "mean_absolute_difference_as_percent_of_the_mean_size": 5.0, "mean_absolute_difference_in_changes_between_members_as_percent_of_their_mean_size": 7.3}, "rev-vdW-DF2 against r²SCAN+rVV10": {"on_each_member's_sign": {"agree": 5, "disagree": 0}, "on_each_pair's_order": {"agree": 9, "disagree": 0, "too_close_to_tell": 1}, "mean_difference": 0.12, "mean_absolute_difference_as_percent_of_the_mean_size": 8.1, "mean_absolute_difference_in_changes_between_members_as_percent_of_their_mean_size": 4.8}, "ωB97M-V against r²SCAN+rVV10": {"on_each_member's_sign": {"agree": 5, "disagree": 0}, "on_each_pair's_order": {"agree": 9, "disagree": 0, "too_close_to_tell": 1}, "mean_difference": -0.118, "mean_absolute_difference_as_percent_of_the_mean_size": 8.2, "mean_absolute_difference_in_changes_between_members_as_percent_of_their_mean_size": 11.3}, "CCSD(T) on a cluster against r²SCAN+rVV10": {"on_each_member's_sign": {"agree": 5, "disagree": 0}, "on_each_pair's_order": {"agree": 9, "disagree": 0, "too_close_to_tell": 1}, "mean_difference": -0.14, "mean_absolute_difference_as_percent_of_the_mean_size": 10.0, "mean_absolute_difference_in_changes_between_members_as_percent_of_their_mean_size": 17.2}, "RPBE against r²SCAN+rVV10": {"on_each_member's_sign": {"agree": 5, "disagree": 0}, "on_each_pair's_order": {"agree": 8, "disagree": 1, "too_close_to_tell": 1}, "mean_difference": -0.058, "mean_absolute_difference_as_percent_of_the_mean_size": 12.3, "mean_absolute_difference_in_changes_between_members_as_percent_of_their_mean_size": 38.9}}}, {"quantity": "the saddle's energy from the gas, in eV", "methods_and_checks": ["Plane-wave PAW DFT on slabs in the DFT code, with no zero-point terms. A learned potential proposed the structures, r²SCAN+rVV10 converged them, and any other method is a single point on those. Where 17 saddles from the same search were set against experiments, mostly for small molecules on silicon and metals, r²SCAN+rVV10's energy from the gas was off by 0.38 eV on average (70% of their mean size), and too low in 16. Against seven measured activation energies of eliminations from silanes, halodisilanes and germanes in the gas, r²SCAN+rVV10 with zero-point terms was off by 0.18 eV on average (8%), and missed our mark on the changes between like reactions (0.28 eV off, or about 100% of their mean size). On those molecules ωB97M-V (7%) and CCSD(T) (5%) met our marks. The highest step of one atom's removal didn't predict the measured activation energies of eight whole etches of Si and SiO₂, and missed our mark. Three of those, all by halogens or their atoms, had a stage for which no path to a stable product was found, and the other five were off by 0.8 eV on average (about 80%). RPBE has no dispersion term, so can put a state that dispersion binds, as it does a large adsorbed molecule, far too high. The methods' agreement is therefore also counted without it. A value “on a cluster” is a hybrid's on the slab, corrected to the named method on a cluster that is cut from it, and so isn't independent of that hybrid's."], "members": [{"member": "1 CH₂, bond to *CH₂ (a back bond)", "note": "Its own record lists a doubt. In its adsorbed complex a proton is shared or has passed to a base.", "r²SCAN+rVV10": 0.57, "CCSD(T) on a cluster": 1.0, "HSE06-D3(BJ)": 0.84, "rev-vdW-DF2": 0.79, "RPBE": 1.65, "ωB97M-V": 0.87}, {"member": "1 NH, bond to *NH (a back bond)", "note": "Its own record lists a doubt. Its path starts with one bond already parted, for which no saddle was located. The bond may stay as a dative one, so this is an addition across it. In its adsorbed state a proton is shared or has passed to a base.", "r²SCAN+rVV10": -1.1, "CCSD(T) on a cluster": -0.72, "HSE06-D3(BJ)": -0.86, "rev-vdW-DF2": -0.9, "RPBE": 0.04, "ωB97M-V": -0.82}, {"member": "1 S, bond to *O (a back bond)", "note": "Only a later part of the step has a saddle. In its adsorbed complex a proton is shared or has passed to a base."}, {"member": "2 CH₂, bond to *CH₂ (a back bond)", "note": "Only a later part of the step has a saddle. In its adsorbed complex a proton is shared or has passed to a base."}, {"member": "2 NH, bond to *NH (a back bond)", "note": "Its own record lists a doubt. Its path starts with one bond already parted, for which no saddle was located. The bond may stay as a dative one, so this is an addition across it. In its adsorbed complex a proton is shared or has passed to a base.", "r²SCAN+rVV10": -0.92, "CCSD(T) on a cluster": -0.62, "HSE06-D3(BJ)": -0.78, "rev-vdW-DF2": -0.81, "RPBE": -0.16, "ωB97M-V": -0.72}, {"member": "3 NH, bond to *NH (a back bond)", "note": "Only a part of the step has a saddle. In its adsorbed complex a proton is shared or has passed to a base."}, {"member": "none, bond to *O (a back bond)", "note": "In its adsorbed complex a proton is shared or has passed to a base.", "r²SCAN+rVV10": -0.55, "CCSD(T) on a cluster": -0.26, "HSE06-D3(BJ)": -0.35, "rev-vdW-DF2": -0.36, "RPBE": 0.43, "ωB97M-V": -0.37}], "agreement": {"margin": 0.03, "all methods but CCSD(T) on a cluster and RPBE": {"on_each_member's_sign": {"agree": 4, "disagree": 0}, "on_each_pair's_order": {"agree": 6, "disagree": 0}}, "all methods": {"on_each_member's_sign": {"agree": 2, "disagree": 2}, "on_each_pair's_order": {"agree": 5, "disagree": 1}}, "HSE06-D3(BJ) against r²SCAN+rVV10": {"on_each_member's_sign": {"agree": 4, "disagree": 0}, "on_each_pair's_order": {"agree": 6, "disagree": 0}, "mean_difference": 0.213, "mean_absolute_difference_as_percent_of_the_mean_size": 27.1, "mean_absolute_difference_in_changes_between_members_as_percent_of_their_mean_size": 8.0}, "rev-vdW-DF2 against r²SCAN+rVV10": {"on_each_member's_sign": {"agree": 4, "disagree": 0}, "on_each_pair's_order": {"agree": 6, "disagree": 0}, "mean_difference": 0.18, "mean_absolute_difference_as_percent_of_the_mean_size": 22.9, "mean_absolute_difference_in_changes_between_members_as_percent_of_their_mean_size": 6.3}, "ωB97M-V against r²SCAN+rVV10": {"on_each_member's_sign": {"agree": 4, "disagree": 0}, "on_each_pair's_order": {"agree": 6, "disagree": 0}, "mean_difference": 0.24, "mean_absolute_difference_as_percent_of_the_mean_size": 30.6, "mean_absolute_difference_in_changes_between_members_as_percent_of_their_mean_size": 8.2}, "CCSD(T) on a cluster against r²SCAN+rVV10": {"on_each_member's_sign": {"agree": 4, "disagree": 0}, "on_each_pair's_order": {"agree": 6, "disagree": 0}, "mean_difference": 0.35, "mean_absolute_difference_as_percent_of_the_mean_size": 44.6, "mean_absolute_difference_in_changes_between_members_as_percent_of_their_mean_size": 9.3}, "RPBE against r²SCAN+rVV10": {"on_each_member's_sign": {"agree": 2, "disagree": 2}, "on_each_pair's_order": {"agree": 5, "disagree": 1}, "mean_difference": 0.99, "mean_absolute_difference_as_percent_of_the_mean_size": 126.1, "mean_absolute_difference_in_changes_between_members_as_percent_of_their_mean_size": 23.0}}}, {"quantity": "the adsorption energy, in eV", "methods_and_checks": ["Plane-wave PAW DFT on slabs in the DFT code, with no zero-point terms. A learned potential proposed the structures, r²SCAN+rVV10 converged them, and any other method is a single point on those. Where 17 saddles from the same search were set against experiments, mostly for small molecules on silicon and metals, r²SCAN+rVV10's energy from the gas was off by 0.38 eV on average (70% of their mean size), and too low in 16. Against seven measured activation energies of eliminations from silanes, halodisilanes and germanes in the gas, r²SCAN+rVV10 with zero-point terms was off by 0.18 eV on average (8%), and missed our mark on the changes between like reactions (0.28 eV off, or about 100% of their mean size). On those molecules ωB97M-V (7%) and CCSD(T) (5%) met our marks. The highest step of one atom's removal didn't predict the measured activation energies of eight whole etches of Si and SiO₂, and missed our mark. Three of those, all by halogens or their atoms, had a stage for which no path to a stable product was found, and the other five were off by 0.8 eV on average (about 80%). RPBE has no dispersion term, so can put a state that dispersion binds, as it does a large adsorbed molecule, far too high. The methods' agreement is therefore also counted without it. A value “on a cluster” is a hybrid's on the slab, corrected to the named method on a cluster that is cut from it, and so isn't independent of that hybrid's."], "members": [{"member": "1 CH₂, bond to *CH₂ (a back bond)", "note": "Its own record lists a doubt. In its adsorbed complex a proton is shared or has passed to a base.", "r²SCAN+rVV10": -1.84, "CCSD(T) on a cluster": -1.43, "HSE06-D3(BJ)": -1.72, "rev-vdW-DF2": -1.75, "RPBE": -0.99, "ωB97M-V": -1.56}, {"member": "1 NH, bond to *NH (a back bond)", "note": "Its own record lists a doubt. Its path starts with one bond already parted, for which no saddle was located. The bond may stay as a dative one, so this is an addition across it. In its adsorbed state a proton is shared or has passed to a base.", "r²SCAN+rVV10": -1.63, "CCSD(T) on a cluster": -1.28, "HSE06-D3(BJ)": -1.49, "rev-vdW-DF2": -1.55, "RPBE": -0.81, "ωB97M-V": -1.37}, {"member": "1 S, bond to *O (a back bond)", "note": "Its own record lists a doubt. Its path starts with one bond already parted, for which no saddle was located. In its adsorbed complex a proton is shared or has passed to a base.", "r²SCAN+rVV10": -1.75, "CCSD(T) on a cluster": -1.43, "HSE06-D3(BJ)": -1.64, "rev-vdW-DF2": -1.66, "RPBE": -0.98, "ωB97M-V": -1.51}, {"member": "2 CH₂, bond to *CH₂ (a back bond)", "note": "Its own record lists a doubt. Its path starts with one bond already parted, for which no saddle was located. In its adsorbed complex a proton is shared or has passed to a base.", "r²SCAN+rVV10": -1.62, "CCSD(T) on a cluster": -1.3, "HSE06-D3(BJ)": -1.51, "rev-vdW-DF2": -1.55, "RPBE": -0.89, "ωB97M-V": -1.39}, {"member": "2 NH, bond to *NH (a back bond)", "note": "Its own record lists a doubt. Its path starts with one bond already parted, for which no saddle was located. The bond may stay as a dative one, so this is an addition across it. In its adsorbed complex a proton is shared or has passed to a base.", "r²SCAN+rVV10": -1.89, "CCSD(T) on a cluster": -1.49, "HSE06-D3(BJ)": -1.77, "rev-vdW-DF2": -1.81, "RPBE": -1.02, "ωB97M-V": -1.61}, {"member": "3 NH, bond to *NH (a back bond)", "note": "Its own record lists a doubt. Its path starts with one bond already parted, for which no saddle was located. In its adsorbed complex a proton is shared or has passed to a base.", "r²SCAN+rVV10": -1.61, "CCSD(T) on a cluster": -1.29, "HSE06-D3(BJ)": -1.5, "rev-vdW-DF2": -1.55, "RPBE": -0.91, "ωB97M-V": -1.38}, {"member": "none, bond to *O (a back bond)", "note": "In its adsorbed complex a proton is shared or has passed to a base.", "r²SCAN+rVV10": -1.67, "CCSD(T) on a cluster": -1.36, "HSE06-D3(BJ)": -1.59, "rev-vdW-DF2": -1.62, "RPBE": -1.01, "ωB97M-V": -1.44}], "agreement": {"margin": 0.03, "all methods but CCSD(T) on a cluster and RPBE": {"on_each_member's_sign": {"agree": 7, "disagree": 0}, "on_each_pair's_order": {"agree": 18, "disagree": 0, "too_close_to_tell": 3}}, "all methods": {"on_each_member's_sign": {"agree": 7, "disagree": 0}, "on_each_pair's_order": {"agree": 13, "disagree": 0, "too_close_to_tell": 8}}, "HSE06-D3(BJ) against r²SCAN+rVV10": {"on_each_member's_sign": {"agree": 7, "disagree": 0}, "on_each_pair's_order": {"agree": 18, "disagree": 0, "too_close_to_tell": 3}, "mean_difference": 0.113, "mean_absolute_difference_as_percent_of_the_mean_size": 6.6, "mean_absolute_difference_in_changes_between_members_as_percent_of_their_mean_size": 15.0}, "rev-vdW-DF2 against r²SCAN+rVV10": {"on_each_member's_sign": {"agree": 7, "disagree": 0}, "on_each_pair's_order": {"agree": 18, "disagree": 0, "too_close_to_tell": 3}, "mean_difference": 0.0743, "mean_absolute_difference_as_percent_of_the_mean_size": 4.3, "mean_absolute_difference_in_changes_between_members_as_percent_of_their_mean_size": 13.6}, "ωB97M-V against r²SCAN+rVV10": {"on_each_member's_sign": {"agree": 7, "disagree": 0}, "on_each_pair's_order": {"agree": 18, "disagree": 0, "too_close_to_tell": 3}, "mean_difference": 0.25, "mean_absolute_difference_as_percent_of_the_mean_size": 14.6, "mean_absolute_difference_in_changes_between_members_as_percent_of_their_mean_size": 20.0}, "CCSD(T) on a cluster against r²SCAN+rVV10": {"on_each_member's_sign": {"agree": 7, "disagree": 0}, "on_each_pair's_order": {"agree": 17, "disagree": 0, "too_close_to_tell": 4}, "mean_difference": 0.347, "mean_absolute_difference_as_percent_of_the_mean_size": 20.2, "mean_absolute_difference_in_changes_between_members_as_percent_of_their_mean_size": 35.0}, "RPBE against r²SCAN+rVV10": {"on_each_member's_sign": {"agree": 7, "disagree": 0}, "on_each_pair's_order": {"agree": 13, "disagree": 0, "too_close_to_tell": 8}, "mean_difference": 0.771, "mean_absolute_difference_as_percent_of_the_mean_size": 45.0, "mean_absolute_difference_in_changes_between_members_as_percent_of_their_mean_size": 72.9}}}, {"quantity": "the reaction energy, in eV", "methods_and_checks": ["Plane-wave PAW DFT on slabs in the DFT code, with no zero-point terms. A learned potential proposed the structures, r²SCAN+rVV10 converged them, and any other method is a single point on those. Where 17 saddles from the same search were set against experiments, mostly for small molecules on silicon and metals, r²SCAN+rVV10's energy from the gas was off by 0.38 eV on average (70% of their mean size), and too low in 16. Against seven measured activation energies of eliminations from silanes, halodisilanes and germanes in the gas, r²SCAN+rVV10 with zero-point terms was off by 0.18 eV on average (8%), and missed our mark on the changes between like reactions (0.28 eV off, or about 100% of their mean size). On those molecules ωB97M-V (7%) and CCSD(T) (5%) met our marks. The highest step of one atom's removal didn't predict the measured activation energies of eight whole etches of Si and SiO₂, and missed our mark. Three of those, all by halogens or their atoms, had a stage for which no path to a stable product was found, and the other five were off by 0.8 eV on average (about 80%). RPBE has no dispersion term, so can put a state that dispersion binds, as it does a large adsorbed molecule, far too high. The methods' agreement is therefore also counted without it. A value “on a cluster” is a hybrid's on the slab, corrected to the named method on a cluster that is cut from it, and so isn't independent of that hybrid's."], "members": [{"member": "1 CH₂, bond to *CH₂ (a back bond)", "note": "Its own record lists a doubt. In its adsorbed complex a proton is shared or has passed to a base.", "r²SCAN+rVV10": -0.63, "CCSD(T) on a cluster": -0.58, "HSE06-D3(BJ)": -0.41, "rev-vdW-DF2": -0.36, "RPBE": 0.23, "ωB97M-V": -0.54}, {"member": "1 NH, bond to *NH (a back bond)", "note": "Its own record lists a doubt. The bond may stay as a dative one, so this is an addition across it. In its adsorbed state a proton is shared or has passed to a base.", "r²SCAN+rVV10": -0.62, "CCSD(T) on a cluster": -0.44, "HSE06-D3(BJ)": -0.45, "rev-vdW-DF2": -0.45, "RPBE": 0.01, "ωB97M-V": -0.51}, {"member": "1 S, bond to *O (a back bond)", "note": "Its own record lists a doubt. In its adsorbed complex a proton is shared or has passed to a base. It's to the lowest product found, which is at another bond or site than the path. The path's own is -0.01 eV in r²SCAN+rVV10.", "r²SCAN+rVV10": -0.34, "CCSD(T) on a cluster": -0.23, "HSE06-D3(BJ)": -0.22, "rev-vdW-DF2": -0.26, "RPBE": -0.03, "ωB97M-V": -0.29}, {"member": "2 CH₂, bond to *CH₂ (a back bond)", "note": "Its own record lists a doubt. In its adsorbed complex a proton is shared or has passed to a base.", "r²SCAN+rVV10": -1.07, "CCSD(T) on a cluster": -0.99, "HSE06-D3(BJ)": -0.84, "rev-vdW-DF2": -0.81, "RPBE": -0.28, "ωB97M-V": -0.97}, {"member": "2 NH, bond to *NH (a back bond)", "note": "Its own record lists a doubt. The bond may stay as a dative one, so this is an addition across it. In its adsorbed complex a proton is shared or has passed to a base.", "r²SCAN+rVV10": -0.61, "CCSD(T) on a cluster": -0.45, "HSE06-D3(BJ)": -0.43, "rev-vdW-DF2": -0.41, "RPBE": 0.02, "ωB97M-V": -0.5}, {"member": "3 NH, bond to *NH (a back bond)", "note": "Its own record lists a doubt. In its adsorbed complex a proton is shared or has passed to a base. It's to the lowest product found, which is at another bond or site than the path. The path's own is -0.61 eV in r²SCAN+rVV10.", "r²SCAN+rVV10": -0.73, "CCSD(T) on a cluster": -0.64, "HSE06-D3(BJ)": -0.58, "rev-vdW-DF2": -0.62, "RPBE": -0.31, "ωB97M-V": -0.67}, {"member": "none, bond to *O (a back bond)", "note": "In its adsorbed complex a proton is shared or has passed to a base. It's to the lowest product found, which is at another bond or site than the path. The path's own is +0.05 eV in r²SCAN+rVV10.", "r²SCAN+rVV10": -0.47, "CCSD(T) on a cluster": -0.36, "HSE06-D3(BJ)": -0.32, "rev-vdW-DF2": -0.36, "RPBE": -0.07, "ωB97M-V": -0.42}], "agreement": {"margin": 0.03, "all methods but CCSD(T) on a cluster and RPBE": {"on_each_member's_sign": {"agree": 7, "disagree": 0}, "on_each_pair's_order": {"agree": 17, "disagree": 1, "too_close_to_tell": 3}}, "all methods": {"on_each_member's_sign": {"agree": 3, "disagree": 1, "too_close_to_tell": 3}, "on_each_pair's_order": {"agree": 11, "disagree": 8, "too_close_to_tell": 2}}, "HSE06-D3(BJ) against r²SCAN+rVV10": {"on_each_member's_sign": {"agree": 7, "disagree": 0}, "on_each_pair's_order": {"agree": 18, "disagree": 0, "too_close_to_tell": 3}, "mean_difference": 0.174, "mean_absolute_difference_as_percent_of_the_mean_size": 27.3, "mean_absolute_difference_in_changes_between_members_as_percent_of_their_mean_size": 18.3}, "rev-vdW-DF2 against r²SCAN+rVV10": {"on_each_member's_sign": {"agree": 7, "disagree": 0}, "on_each_pair's_order": {"agree": 17, "disagree": 0, "too_close_to_tell": 4}, "mean_difference": 0.171, "mean_absolute_difference_as_percent_of_the_mean_size": 26.8, "mean_absolute_difference_in_changes_between_members_as_percent_of_their_mean_size": 35.2}, "ωB97M-V against r²SCAN+rVV10": {"on_each_member's_sign": {"agree": 7, "disagree": 0}, "on_each_pair's_order": {"agree": 18, "disagree": 0, "too_close_to_tell": 3}, "mean_difference": 0.0814, "mean_absolute_difference_as_percent_of_the_mean_size": 12.8, "mean_absolute_difference_in_changes_between_members_as_percent_of_their_mean_size": 12.5}, "CCSD(T) on a cluster against r²SCAN+rVV10": {"on_each_member's_sign": {"agree": 7, "disagree": 0}, "on_each_pair's_order": {"agree": 18, "disagree": 0, "too_close_to_tell": 3}, "mean_difference": 0.111, "mean_absolute_difference_as_percent_of_the_mean_size": 17.4, "mean_absolute_difference_in_changes_between_members_as_percent_of_their_mean_size": 20.9}, "RPBE against r²SCAN+rVV10": {"on_each_member's_sign": {"agree": 3, "disagree": 1, "too_close_to_tell": 3}, "on_each_pair's_order": {"agree": 11, "disagree": 6, "too_close_to_tell": 4}, "mean_difference": 0.577, "mean_absolute_difference_as_percent_of_the_mean_size": 90.4, "mean_absolute_difference_in_changes_between_members_as_percent_of_their_mean_size": 96.7}}}]}